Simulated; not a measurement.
{"formula": "InAs3O9", "space_group": "Cc", "property": "Seebeck coefficient against doping and temperature", "of": {"carriers": "holes"}, "method": {"name": "Boltzmann equation at a constant relaxation time, on HSE06's bands with spin–orbit coupling, as our own script fitted them to its levels and r²SCAN's", "program": "The DFT code and BoltzTraP2 26.3.1", "known_error": "In our only tests with gaps over 1 eV in r²SCAN, on three oxides and TiCoSb, whose gaps reach 2.2 eV, it fell short of all 14 measured coefficients, typically by a third."}, "notes": ["BoltzTraP2 interpolated the bands from 129 k-points that symmetry leaves distinct, and misses further points near the edges by about 1 meV.", "Each mass is that of one parabolic band with as many holes and the same conductivity or Seebeck coefficient.", "The values without an axis are for grains of all orientations side by side. In so low a symmetry the axes are the conductivity's principal ones, which are found anew at each doping and temperature.", "While one sign of carrier conducts, the coefficient depends on how the relaxation time changes with energy, and not on its length. The second set of values has scattering in proportion to the density of states, which in doped crystals missed measurements by more, nearly always falling short, and sometimes had the wrong sign.", "The highest power factor is sought among the dopings of 10¹⁷ to 10²¹ per cm³ that give the coefficient the carriers' own sign, and leave the Fermi level within 0.5 eV of the gap.", "Doping only moves the Fermi level in the static crystal's bands, which is crude at 10²¹ per cm³. Phonon drag and polarons are left out, and whether the crystal can be so doped or so heated isn't calculated.", "The remaining notes are on the crystal's structure and ground state.", "The gap in r²SCAN is typically 20 to 30% too narrow, by our tests."], "values": {"net_doping_per_cm3": [1e+18, 1e+19, 1e+20, 1e+21], "seebeck_coefficient_microvolt_per_K": {"300 K": [650, 452, 260, 94], "600 K": [736, 538, 340, 148], "900 K": [780, 582, 384, 188]}, "seebeck_coefficient_with_scattering_by_density_of_states_microvolt_per_K": {"300 K": [569, 371, 180, 25], "600 K": [671, 473, 276, 88], "900 K": [728, 529, 331, 136]}, "seebeck_coefficient_by_axis_microvolt_per_K": {"best conducting": {"300 K": [652, 454, 262, 95], "600 K": [733, 535, 337, 143], "900 K": [773, 575, 376, 179]}, "second": {"300 K": [622, 424, 231, 111], "600 K": [759, 561, 363, 171], "900 K": [804, 605, 407, 212]}, "third": {"300 K": [672, 475, 282, 64], "600 K": [716, 518, 321, 134], "900 K": [775, 577, 379, 188]}}, "conductivity_over_relaxation_time_1e18_per_ohm_m_s": {"300 K": [0.0079, 0.078, 0.75, 5.3], "600 K": [0.0042, 0.042, 0.41, 3.2], "900 K": [0.0025, 0.025, 0.25, 2.1]}, "conductivity_over_relaxation_time_by_axis_1e18_per_ohm_m_s": {"best conducting": {"300 K": [0.015, 0.15, 1.4, 10], "600 K": [0.0079, 0.078, 0.77, 6.1], "900 K": [0.0047, 0.047, 0.46, 3.9]}, "second": {"300 K": [0.0048, 0.048, 0.44, 3.3], "600 K": [0.0026, 0.026, 0.25, 2.2], "900 K": [0.0017, 0.017, 0.17, 1.5]}, "third": {"300 K": [0.004, 0.04, 0.39, 2.4], "600 K": [0.0021, 0.02, 0.2, 1.4], "900 K": [0.0012, 0.012, 0.12, 0.96]}}, "fermi_level_below_the_valence_band_top_eV": {"300 K": [-0.13, -0.07, -0.01, 0.07], "600 K": [-0.34, -0.22, -0.1, 0.03], "900 K": [-0.58, -0.4, -0.22, -0.03]}, "conductivity_mass_in_electron_masses": {"300 K": [3.6, 3.6, 3.8, 5.3], "600 K": [6.8, 6.8, 7.0, 8.7], "900 K": [11, 11, 11, 13]}, "seebeck_mass_in_electron_masses": {"300 K": [3.4, 3.4, 3.4, 3.3], "600 K": [3.3, 3.3, 3.2, 3.0], "900 K": [3.1, 3.1, 3.1, 2.9]}, "highest_power_factor_over_relaxation_time_1e10_W_per_m_K2_s": {"300 K": 6.4, "600 K": 7.7, "900 K": 7.6}, "doping_at_that_power_factor_per_cm3": {"300 K": 4e+20, "600 K": 6e+20, "900 K": 9e+20}, "seebeck_coefficient_at_that_power_factor_microvolt_per_K": {"300 K": 164, "600 K": 192, "900 K": 198}, "gap_of_these_bands_eV": 4.54}, "structure": {"cell": {"a": 14.085, "b": 6.863, "c": 10.037, "beta": 128.02}, "sites": [["In", "4a", 0, 0.2338, 0], ["As", "4a", 0.1374, 0.4209, 0.8239], ["As", "4a", 0.2591, 0.0596, 0.7786], ["As", "4a", 0.3616, 0.393, 0.6772], ["O", "4a", 0.0302, 0.3335, 0.8267], ["O", "4a", 0.0985, 0.4853, 0.1458], ["O", "4a", 0.1301, -0.0002, 0.0969], ["O", "4a", 0.2202, 0.4024, 0.4793], ["O", "4a", 0.2457, 0.2408, 0.8896], ["O", "4a", 0.3417, 0.1062, 0.423], ["O", "4a", 0.3522, 0.161, 0.7378], ["O", "4a", 0.3628, 0.4449, 0.2987], ["O", "4a", 0.4773, 0.3903, 0.6751]], "relaxed_in": "r²SCAN", "starting_structure": "a calculated one from the Alexandria database"}, "ground_state": {"method": "r²SCAN", "program": "dft", "energy_above_hull_meV_per_atom": 22, "magnetic_order": "none"}, "notes_on_the_results": {"notes": ["The bands are r²SCAN's, corrected by a fit to HSE06's own levels at 37 k-points. Near the edges the fit misses a point that is left out of it by about 2 meV, on average.", "The bands have a gap of 4.54 eV, against a gap of 3.35 eV in r²SCAN with spin–orbit coupling.", "Within 0.3 eV of their top, the valence bands have maxima at Γ (one valley), at the zone-boundary point k = (0, 0, 0.5) (one valley, in one spin–orbit branch, 0.13 eV lower) and at the zone-boundary point k = (0.5, 0.5, 0) (one valley, 0.26 eV lower). Here k is in the reciprocal axes of the conventional cell. Valleys with a barrier of under 15 meV between them count as one. Where the coupling parts the spins, a valley that is named for a point may lie beside it."]}, "run_times": {"this_property": ["r²SCAN+SOC single point with band energies, 5 runs (26 atoms, 30 k-points): from 47 s (bands at 7 k-points) to 1.9 min (bands at 38 k-points) on 16 vCPUs (Intel Xeon), summing to 6.8 min.", "Gaussian-process model of a hybrid's correction to the bands, 3 runs: 2 to 3 s each on 4 vCPUs (Intel Xeon), summing to 8 s.", "HSE06+SOC single point with band energies, 5 runs (26 atoms, 16 k-points, bands at 6 k-points, light settings): 3.9 to 5.0 min each on 32 vCPUs (Intel Xeon), summing to 23 min.", "BoltzTraP2, band interpolation and Boltzmann transport (26 atoms, 40 bands, 129 irreducible k-points): 20 s on 4 vCPUs (Intel Xeon).", "BoltzTraP2, band interpolation and search for valleys (26 atoms, 40 bands, 129 irreducible k-points): 5 s on 4 vCPUs (Intel Xeon).", "Together these used 14 vCPU-hours."]}}